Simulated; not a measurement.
{"formula": "CdSe", "space_group": "F-43m", "property": "doping limits", "method": {"name": "r²SCAN+rVV10 supercells of the charged native defects, at one k-point, corrected for their size, and set against HSE06's band edges", "program": "VASP 6.6.1, with our DFT code for the band edges and the permittivity, and pydefect 0.10.1 for the correction", "known_error": "Where two crystals' limits differed by 0.75 eV or more, the one with the lower value had reached the higher measured carrier density in 26 of 26 p-type pairs, mostly against three oxides, and 36 of 47 n-type ones, and in wide gaps the limits can be too hopeful by 0.7 eV or more."}, "notes": ["A limit is the Fermi level at which the first of these native defects costs nothing, and says nothing of whether a dopant dissolves or is shallow."], "caution": "The crystal's structure or ground state is in some doubt; see the notes after the results.", "structure": {"cell": {"a": 6.101}, "sites": [["Cd", "4a", 0, 0, 0], ["Se", "4c", 0.25, 0.25, 0.25]], "relaxed_in": "r²SCAN+rVV10", "starting_structure": "a calculated one from the Materials Project"}, "values": {"host_band_gap_eV": 1.52, "p_type_limit_above_valence_band_eV": -0.21, "n_type_limit_below_conduction_band_eV": -0.91, "growth_for_these_limits": "the best for each doping"}, "ground_state": {"method": "r²SCAN+rVV10", "program": "our DFT code", "energy_above_hull_meV_per_atom": 0, "magnetic_order": "none"}, "notes_on_the_results": {"notes": ["The limits are from vacancies of Cd and Se; interstitial Cd and Se; the antisites Se on Cd and Cd on Se. Net charges are in brackets, with any spin. With its electrons paired, each is taken at its usual charges, or, if it has none, at growing charges of both signs, up to one that is too great for it, and beyond 4 only as far as its ions' full charges lead. Unpaired electrons are tried where one of those states has a level for them. A listed state needn't be the defect's stable one anywhere in the gap, and at a high charge may include carriers that the host traps beside it. The supercell has 54 atoms, and its images lie 12.9 Å apart. There, at one mean-value k-point, away from Γ, VASP relaxed 27 defect structures with PBEsol, and then, with r²SCAN+rVV10, each defect's best at each charge that it held. A relaxation stops, often at its first step in the second functional, once it is predicted to gain under 4 meV more in the first or 8 meV in the second, and that gain is counted. One that runs out of steps may have up to 50 meV left. The size correction (after Kumagai and Oba) uses a static permittivity of 9.9.", "Aligned by the mean electrostatic potential, HSE06's valence-band top lies 0.27 eV below r²SCAN+rVV10's, and its conduction-band bottom 0.25 eV above r²SCAN+rVV10's, whose gap is 1.01 eV with the supercell's settings. The chemical potentials are bounded by the crystal's competing phases, calculated in our DFT code with r²SCAN+rVV10 at 0 K. Any lower form of its own formula is ignored.", "p-type limit: −0.21 eV, counted from the valence-band top into the gap, and so inside the band. Only with the Fermi level there would interstitial Cd (2+) cost nothing. By HSE06's edges that is too near the edge to tell whether p-type doping is hindered. This is in the growth that favours p-type doping most, with chemical potentials, counted from the elements at 0 K, of −1.45 eV for Cd and 0.00 eV for Se, in equilibrium with elemental Se.", "In that growth, with the Fermi level at the valence-band top, the formation energies, in the order in which the donors would pin it, are 0.42 eV for interstitial Cd (2+), 0.82 eV for Se on Cd (2+), 1.12 eV for the Se vacancy (2+), 3.26 eV for Cd on Se (4+), 2.98 eV for Cd on Se (3+, spin 1/2), 1.06 eV for Se on Cd (+, spin 1/2) and 2.72 eV for Cd on Se (2+). Where a defect costs more at a greater charge, by these energies it never takes that charge with the Fermi level in the gap. Interstitial Cd (2+) has 4 Se at 2.66 Å and 6 Cd at 3.21 to 3.23 Å.", "n-type limit: −0.91 eV, counted from the conduction-band bottom into the gap, and so inside the band. Only with the Fermi level there would the Cd vacancy (2−) cost nothing. This is in the growth that favours n-type doping most, with chemical potentials, counted from the elements at 0 K, of 0.00 eV for Cd and −1.45 eV for Se, in equilibrium with elemental Cd.", "In that growth, with the Fermi level at the conduction-band bottom, the formation energies, in the order in which the acceptors would pin it, are 1.82 eV for the Cd vacancy (2−), 2.60 eV for the Se vacancy (2−), 3.69 eV for Cd on Se (2−), 7.53 eV for Cd on Se (4−), 5.78 eV for Cd on Se (3−, spin 1/2), 2.06 eV for the Se vacancy (−, spin 1/2), 5.03 eV for interstitial Se (2−), 2.85 eV for the Cd vacancy (−, spin 1/2), 2.96 eV for Cd on Se (−, spin 1/2) and 4.52 eV for interstitial Se (−, spin 1/2). Where a defect costs more at a greater charge, by these energies it never takes that charge with the Fermi level in the gap. Around the Cd vacancy (2−), its 4 nearest Se (at first 2.64 Å away) move about 0.25 Å inwards.", "Se on Cd (4+) and Se on Cd (3+) are left out, since each doesn't hold that charge here, and takes electrons from the valence band or from distant atoms. Whether a defect holds a charge was tested only in PBEsol or r²SCAN, so a state that is left out might be held with the Fermi level between r²SCAN's band edge and HSE06's. The p-type limit lies beyond r²SCAN's own band edge, so such a state could pin the Fermi level sooner. A hole or an electron in a wide orbital that is made of a band's own states is taken to move with that band's edge from r²SCAN to HSE06. The formation energies above include that change, which is 0.27 eV for the Cd vacancy (−, spin 1/2), 0.49 eV for Cd on Se (4−) and 0.49 eV for Cd on Se (3−, spin 1/2). Far inside a band, a charge state that wasn't calculated can form first. So may one that the defect doesn't hold at the band's edge. Such a limit can therefore be too hopeful, by up to about 1 eV.", "The remaining notes are on the crystal's structure and ground state.", "At its size, the gap in r²SCAN+rVV10 is typically 20 to 40% too narrow, by our tests, and can be under half the real one."]}, "run_times": {"this_property": ["Our DFT code, r²SCAN single point, 2 runs (2 atoms): 3 s (6×6×6 k-mesh) and 4 s (9×9×9 k-mesh) on 4 vCPUs (Intel Xeon).", "Our DFT code, r²SCAN single point with band energies, 3 runs (2 atoms): from 3 s (6×6×6 k-mesh, bands at 2 k-points) to 4 s (7×7×7 k-mesh, bands at 4 k-points) on 4 vCPUs, summing to 11 s.", "Our DFT code, HSE06 single point with band energies (2 atoms, 7×7×7 k-mesh, bands at 1 k-point): 12 s on 16 vCPUs (AMD EPYC).", "Our DFT code, r²SCAN DFPT Γ-point phonons, permittivity and Born charges with their ground state (2 atoms, 7×7×7 k-mesh, 10×10×10 k-mesh for the density and further k-points of its own for the field's response): 19 s on 4 vCPUs (AMD EPYC).", "pydefect, finite-size charge corrections, 44 runs: 1 to 4 s each on 4 vCPUs, summing to 1.8 min.", "Its runs, timed or not, include those on the perfect crystal, and any on an element, but not those behind its hull of competing phases."]}}